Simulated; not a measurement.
{"formula": "Ba2Sr3Si7", "space_group": "P-62m", "property": "Bader charges", "method": {"name": "r²SCAN, with Bader's analysis of the density", "program": "our DFT code", "known_error": "In our tests on over 100 crystals, our DFT code's and VASP's mean charges of an element differed by 0.01 e in the median, and by about 0.3 e at most, in perchlorates, where our DFT code's match a calculation with all the electrons."}, "notes": ["Sites are numbered by element in the order of the structure's list, and are given only where an element's atoms differ by 0.05 e or more.", "A Bader charge is not an oxidation state: in a salt it's usually smaller, and in an alloy it also counts how the atoms share the space.", "Our own script averages the atoms' charges, and gives any maximum of the density on a bond between two like atoms of a non-metal or metalloid to those atoms.", "Electrons between the atoms, as in an electride, count as an atom's unless the density has a maximum there."], "structure": {"cell": {"a": 9.428, "c": 4.145}, "sites": [["Ba", "2c", "1/3", "2/3", 0], ["Sr", "3g", 0.259, 0, 0.5], ["Si", "1a", 0, 0, 0], ["Si", "3f", 0.7422, 0, 0], ["Si", "3g", 0.6012, 0, 0.5]], "relaxed_in": "r²SCAN", "starting_structure": "a calculated one from the Open Quantum Materials Database"}, "values": {"mean_charges_e": {"Ba": 1.17, "Sr": 1.3, "Si": -0.89}, "charges_of_unlike_sites_e": {"Si1": -0.7, "Si2": -0.85, "Si3": -1.0}, "mean_basin_volumes_Å3": {"Ba": 29.7, "Sr": 20.2, "Si": 28.4}}, "ground_state": {"method": "r²SCAN", "program": "our DFT code", "energy_above_hull_meV_per_atom": 4, "magnetic_order": "none"}, "run_times": {"this_property": ["Our DFT code, r²SCAN single point with Bader charges (12 atoms, 324 k-points): 37 s on 4 vCPUs (AMD EPYC)."]}}